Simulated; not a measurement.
{"formula": "ScTiSi2", "space_group": "Amm2", "property": "plasma frequency and Fermi velocity", "method": {"name": "r²SCAN", "program": "The DFT code and BoltzTraP2 26.3.1", "known_error": "In our tests on 28 metals, its plasma frequencies missed the measured ones by 13% in the median and were mostly too high, most of all in the magnets Fe and FeSn, at 1.7 and 2.6 times the measured."}, "notes": ["BoltzTraP2 interpolated the bands from 496 irreducible k-points. The sums over the Fermi surface are at 300 K, without spin–orbit coupling. The plasma frequency is Drude's, unscreened. All electrons are taken to have one mean free path λ, which isn't calculated. Correlations that make electrons heavier are left out."], "structure": {"cell": {"a": 3.643, "b": 3.731, "c": 9.625}, "sites": [["Sc", "2a", 0, 0, 0], ["Ti", "2b", 0.5, 0, 0.2802], ["Si", "2a", 0, 0, 0.7258], ["Si", "2b", 0.5, 0, 0.5615]], "relaxed_in": "r²SCAN", "starting_structure": "a calculated one from the Open Quantum Materials Database"}, "values": {"plasma_frequency_eV": 3.13, "rms_fermi_velocity_1e5_m_per_s": 3.77, "resistivity_times_mean_free_path_1e-16_ohm_m2": 19.3, "lowest_plasma_frequency_eV": 2.45, "highest_plasma_frequency_eV": 4.04, "resistivity_times_mean_free_path_along_best_axis_1e-16_ohm_m2": 11.4, "resistivity_times_mean_free_path_along_worst_axis_1e-16_ohm_m2": 31.2}, "ground_state": {"method": "r²SCAN", "program": "dft", "energy_above_hull_meV_per_atom": 53, "magnetic_order": "none"}, "notes_on_the_results": {"notes": ["The plasma frequency is 4.04 eV along a, 2.65 along c and 2.45 along b, with a root mean square of 3.13. On their own k-mesh, these sums have 0.43 states per eV and atom at the Fermi level.", "The resistivity times λ is 11.4 × 10⁻¹⁶ Ω m² along a, 28.0 along c and 31.2 along b, with a harmonic mean of 19.3."]}, "run_times": {"this_property": ["r²SCAN single point with band energies, 3 runs (4 atoms, 672 k-points): from 11 s (bands at 192 k-points) to 18 s (bands at 320 k-points) on 4 vCPUs (AMD EPYC), summing to 47 s.", "BoltzTraP2, band interpolation and Boltzmann transport, 2 runs (4 atoms, 3 bands): 4 s (192 irreducible k-points) and 4 s (496 irreducible k-points) on 4 vCPUs (AMD EPYC).", "Together these used 3.7 vCPU-minutes."]}}